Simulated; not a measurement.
{"formula": "GeSe", "space_group": "Pnma", "property": "the electronic and static permittivities, Born charges and optical vibrations at Γ", "method": {"name": "a repeat of the dielectric response, starting from the crystal as relaxed in r²SCAN+rVV10", "program": "VASP 6.6.1", "run_in": "r²SCAN+rVV10", "the_first_calculation_was_run_in": "r²SCAN+rVV10", "as_run": ["VASP calculated the response to a field from finite fields, and the vibrations at Γ from displacements in r²SCAN+rVV10, for the crystal as our DFT code relaxed it."], "by_quantity": ["birefringence: r²SCAN+rVV10, of the electrons alone, at long wavelengths; in size", "refractive index: r²SCAN+rVV10, of the electrons alone, at long wavelengths"], "the_first_calculation_in_general": "Perturbation theory gives the electronic permittivity and, except in most magnets, the Born charges. Where it can't take the ground state's functional, another stands in. Harmonic vibrations give the ions' part. Against measurements, r²SCAN's electronic permittivity was typically 5% off (HSE06's 2%), at worst 31% high or 66% low, and the top frequency 3%. Across 120 crystals, r²SCAN's static permittivity was typically 4% off below 20, and 21% above. Our DFT code gives the electrons' response and force constants. A repeat uses VASP. Our own scripts take slopes where runs give only forces or Berry phases, impose symmetry and sum rules, find the modes, and apply Gonze and Lee's formulas.", "caveats": ["VASP's response to a field is on a fixed k-mesh, and unlike our DFT code's has no test of its own error."]}, "notes": ["VASP calculated the response to a field from finite fields, and the vibrations at Γ from displacements in r²SCAN+rVV10, for the crystal as our DFT code relaxed it.", "VASP's response to a field is on a fixed k-mesh, and unlike our DFT code's has no test of its own error. We set its finite fields up to 2.5 times as strong as those from which VASP warns of tunnelling."], "values": {"electronic_permittivity": 12.76, "static_permittivity": 19.1, "refractive_index": 3.572, "birefringence": 0.211, "lowest_optical_vibration_at_Γ_in_cm⁻¹": 34, "highest_vibration_at_Γ_without_the_longitudinal_shift_in_cm⁻¹": 236, "highest_vibration_at_Γ_with_the_longitudinal_shift_in_cm⁻¹": 236}, "structure": {"cell": {"a": 10.957, "b": 3.798, "c": 4.547}, "sites": [["Ge", "4c", 0.1242, 0.25, 0.1164], ["Se", "4c", 0.3518, 0.25, 0.9896]], "relaxed_in": "r²SCAN+rVV10", "starting_structure": "a measured one from the Crystallography Open Database"}, "notes_on_the_results": {"notes": ["Electronic permittivity ε∞, with the ions held: 12.06 along a, 13.57 along b and 12.64 along c, with a mean of 12.76. Well below the gap and above the vibrations, the mean gives a refractive index of 3.572, and the birefringence is 0.211. Light that passes straight through the layers has indices of 3.555 and 3.684, which differ by 0.129.", "Born charges in e, as means over directions: Ge +2.59 (principal values +2.04, +2.78 and +2.96), Se −2.59 (principal values −3.23, −2.96 and −1.60).", "Static permittivity, with the ions free and the cell held: 17.1 along a, 22.4 along b and 17.8 along c, with a mean of 19.1. For a field straight across the layers it is 17.1. Of the 6.37 that the ions add to the mean, 2.94 comes from the vibration at 165 cm⁻¹ (kinetic energy 52% Ge and 48% Se), 1.21 from that at 190 cm⁻¹ (50% Se and 50% Ge) and 1.18 from that at 202 cm⁻¹ (53% Ge and 47% Se). The lowest vibration that adds 0.1 or more is at 81 cm⁻¹ (54% Se and 46% Ge), and adds 0.29. The polar vibrations' mean frequency, weighted by what each adds and taken over inverse squares, is 157 cm⁻¹.", "Optical vibrations at Γ, without the longitudinal shift, run from 34 to 236 cm⁻¹, and number 21. The lowest one's kinetic energy is 50% Ge and 50% Se, and the highest one's 51% Ge and 49% Se. With the field that a long polar wave brings, the polar vibrations reach 232 cm⁻¹ at most, so the highest frequency is still the 236 of one that isn't polar."]}, "run_times": {"this_calculation": ["VASP, r²SCAN+rVV10 finite-field permittivity and Born charges with their ground state (8 atoms, 168 k-points): 95 min on 16 vCPUs (AMD EPYC).", "VASP, r²SCAN+rVV10 forces in one displaced cell for Γ phonons, 8 runs (8 atoms, 120 k-points): 2.1 to 3.0 min each on 16 vCPUs, summing to 20 min.", "Together these used 31 vCPU-hours."]}}